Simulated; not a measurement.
{"formula": "GeSe2", "space_group": "Fdd2", "property": "point defect", "of": {"defect": "As on Ge's site", "site": ["Ge", "16b", 0.1235, 0.1383, -0.0163]}, "method": {"name": "HSE06 supercell at one k-point, with the atoms held where r²SCAN+rVV10 left them after a search in PBEsol, and corrected for its size", "program": "VASP 6.6.1, with our DFT code for the band gap and the permittivities, and pydefect 0.10.1 for the correction", "known_error": "Twenty donors' levels were 0.13 eV from measured ones on average, but the eight deeper than 0.1 eV were 0.3 off and the worst 1.2."}, "notes": ["Charges from +1 to −1 were calculated, in a supercell of 54 atoms whose images lie 12.4 Å apart. There, at one mean-value k-point, away from Γ, VASP relaxed eleven defect structures with PBEsol, and then, with r²SCAN+rVV10, the best at each charge that the defect held. A relaxation stops, often at its first step in the second functional, once it is predicted to gain under 4 meV more in the first or 8 meV in the second, and that gain is counted. One that runs out of steps may have up to 50 meV left. The size correction (after Kumagai and Oba) uses a static permittivity of 6.5 to 9.6 by axis. Of two sites it is on the one that is lowest at a charge of +1, by 0.06 eV in PBEsol. Its other charges were started only there, and on another site its levels may differ.", "Only the nearest neighbours are listed, so longer bonds may be left out.", "The remaining notes are on the crystal's structure and ground state.", "The gap in r²SCAN+rVV10 is typically 20 to 30% too narrow, by our tests."], "caution": "Some of these results are doubtful; see the notes after them.", "structure": {"cell": {"a": 12.382, "b": 23.671, "c": 7.163}, "sites": [["Ge", "8a", 0, 0, 0], ["Ge", "16b", 0.1235, 0.1383, -0.0163], ["Se", "16b", 0.0484, 0.0746, 0.2051], ["Se", "16b", 0.0579, 0.1288, 0.6748], ["Se", "16b", 0.0866, 0.2306, 0.0891]], "relaxed_in": "r²SCAN+rVV10", "starting_structure": "a calculated one from the Materials Project"}, "values": {"host_band_gap_eV": 2.48, "stable_charges": [1, 0, -1], "transition_levels": [{"charges": "+1/0", "above_valence_band_eV": 1.4, "below_conduction_band_eV": 1.08}, {"charges": "0/-1", "above_valence_band_eV": 1.52, "below_conduction_band_eV": 0.96}]}, "ground_state": {"method": "r²SCAN+rVV10", "program": "our DFT code", "energy_above_hull_meV_per_atom": 11, "magnetic_order": "none"}, "notes_on_the_results": {"notes": ["VASP then ran HSE06 on three of the defect's structures and on the perfect cell, with the atoms held. Those are the states that were stable in r²SCAN or might become so, and the hybrid hasn't tested any other charge. The valence-band top is the perfect cell's highest level, moved by r²SCAN's step from its k-point to the true top, and the gap of 2.5 eV is HSE06's by our DFT code.", "As the Fermi level rises through the gap, the defect's charge goes from +1 to 0, then −1. (+1/0) lies 1.40 eV above the valence-band top and 1.08 eV below the conduction-band bottom. (0/−1) lies 1.52 eV above the valence-band top and 0.96 eV below the conduction-band bottom.", "Counting from the valence-band top, the study from r²SCAN+rVV10's energies, in the same gap, has (+1/0) at 1.26 eV; (0/−1) at 1.41 eV.", "At a charge of +1, it has 4 Se at 2.38 to 2.67 Å, where Ge had 4 Se at 2.36 Å, and lies 0.3 Å off the site, and one Se atom has moved 1.3 Å off its site. At a charge of 0, with one unpaired electron and 59% of the atoms' spin on two Se, it has 4 Se at 2.41 to 2.65 Å, where Ge had 4 Se at 2.36 Å, and one Se atom has moved 1.1 Å off its site. At a charge of −1, it has 3 Se at 2.43 Å, where Ge had 4 Se at 2.36 Å (of which 1 Se is now 3.18 Å away), and lies 0.3 Å off the site, and 2 Se atoms have moved 0.9 to 1.0 Å off their sites.", "The charge 0 is stable by only 0.06 eV, which is within this method's error, so it may not be stable at all. HSE06 often makes so wide a gap too narrow, by a few tenths of an eV or, in the widest, by over 2 eV, so levels may lie further from one edge or both than is given, and one just inside the true gap may be missed.", "The remaining notes are on the crystal's structure and ground state.", "The crystal lies 11 meV per atom above another structure of this formula, one from the Materials Project in space group I-42d."]}, "run_times": {"this_property": ["Our DFT code, r²SCAN single point, 2 runs (18 atoms): 23 s (21 k-points) and 60 s (81 k-points) on 4 vCPUs (Intel Xeon 6975P-C).", "Our DFT code, r²SCAN single point with band energies, 5 runs (18 atoms): from 23 s (21 k-points, bands at 10 k-points) to 1.7 min (63 k-points, bands at 4 k-points) on 4 vCPUs, summing to 4.9 min.", "Our DFT code, HSE06 single point with band energies (18 atoms, 21 k-points, bands at 3 k-points): 3.7 min on 16 vCPUs (AMD EPYC).", "Our DFT code, r²SCAN DFPT Γ-point phonons, permittivity and Born charges with their ground state (18 atoms, 32 k-points, further k-points of its own for the field's response): 9.2 min on 4 vCPUs (AMD EPYC).", "pydefect, finite-size charge corrections, 12 runs: 2 s each on 4 vCPUs, summing to 24 s.", "Its runs, timed or not, include those on the perfect crystal, and the semilocal search for the defect's structures."]}}